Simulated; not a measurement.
{"formula": "CdZn3S4", "space_group": "P-43m", "property": "point defect", "of": {"defect": "interstitial H"}, "method": {"name": "DD-RSH-CAM supercell at one k-point, with the atoms held where r²SCAN left them after a search in PBEsol, and corrected for its size", "program": "VASP 6.6.1, with our DFT code for the band gap and the permittivities, and pydefect 0.10.1 for the correction", "known_error": "Hydrogen's levels were 0.13 eV from measured ones on average in eight semiconductors."}, "notes": ["Charges from +1 to −1 were calculated, in a supercell of 48 atoms whose images lie 9.5 Å apart. There, at one mean-value k-point, away from Γ, VASP relaxed ten defect structures with PBEsol, and then, with r²SCAN, the best at each charge that the defect held. A relaxation stops, often at its first step in the second functional, once it is predicted to gain under 4 meV more in the first or 8 meV in the second, and that gain is counted. One that runs out of steps may have up to 50 meV left. The size correction (after Kumagai and Oba) uses a static permittivity of 8.8.", "VASP then ran DD-RSH-CAM on four of the defect's structures and on the perfect cell, with the atoms held. Those are the states that were stable in r²SCAN or might become so, and the hybrid hasn't tested any other charge. The valence-band top is the perfect cell's highest level, moved by r²SCAN's step from its k-point to the true top, and the gap of 3.6 eV is DD-RSH-CAM's by our DFT code. DD-RSH-CAM's share of exact exchange falls from 100% at short range to 18% at long range, which is the inverse of the crystal's electronic permittivity, and is half way between at 0.4 Å.", "Only its likeliest places were calculated, so a lower one may have been missed. Only the nearest neighbours are listed, so longer bonds may be left out.", "The remaining notes are on the crystal's structure and ground state.", "The gap in r²SCAN is typically 20 to 30% too narrow, by our tests."], "values": {"host_band_gap_eV": 3.6, "stable_charges": [1, -1], "transition_levels": [{"charges": "+1/-1", "above_valence_band_eV": 2.65, "below_conduction_band_eV": 0.96}]}, "structure": {"cell": {"a": 5.511}, "sites": [["Cd", "1a", 0, 0, 0], ["Zn", "3c", 0, 0.5, 0.5], ["S", "4e", 0.2625, 0.2625, 0.2625]], "relaxed_in": "r²SCAN", "starting_structure": "a calculated one from the Materials Project"}, "ground_state": {"method": "r²SCAN", "program": "our DFT code", "energy_above_hull_meV_per_atom": 18, "magnetic_order": "none"}, "notes_on_the_results": {"notes": ["As the Fermi level rises through the gap, the defect's charge goes from +1 to −1. (+1/−1) lies 2.65 eV above the valence-band top and 0.96 eV below the conduction-band bottom. It takes more than one electron at once (negative U), and there the charge 0 lies 0.62 eV higher.", "Counting from the valence-band top, the study from r²SCAN's energies, in HSE06's gap of 2.9 eV, has (+1/−1) at 2.15 eV. That puts (+1/−1) 0.79 eV below HSE06's conduction-band bottom.", "At a charge of +1, it has 1 S at 1.35 Å, and one Zn atom has moved 0.7 Å away from it. At a charge of −1, it has 2 Zn at 1.79 to 1.83 Å and 1 Cd at 2.27 Å."]}, "run_times": {"this_property": ["Our DFT code, r²SCAN DFPT permittivity and Born charges with their ground state (8 atoms, 5×5×5 k-mesh, further k-points of its own for the field's response): 21 s on 4 vCPUs (AMD EPYC).", "Our DFT code, RPA@r²SCAN dielectric matrix at one q-point with its ground state (8 atoms, 4 k-points, 698 empty bands, 150 eV screening cutoff): 5 s on 16 vCPUs (AMD EPYC).", "Our DFT code, DD-RSH-CAM single point (8 atoms, 54 k-points): 13 s on 16 vCPUs (AMD EPYC).", "Our DFT code, DD-RSH-CAM's screened stand-in single point with band energies (8 atoms, 54 k-points, bands at 1 k-point): 24 s on 16 vCPUs (Intel Xeon).", "Our DFT code, r²SCAN single point (8 atoms, 54 k-points): 9 s on 4 vCPUs (Intel Xeon).", "Our DFT code, HSE06 single point with band energies (8 atoms, 54 k-points, bands at 1 k-point): 18 s on 16 vCPUs (AMD EPYC).", "Our DFT code, r²SCAN single point with band energies (8 atoms, 108 k-points, bands at 4 k-points): 9 s on 4 vCPUs (AMD EPYC).", "Our DFT code, r²SCAN DFPT Γ-point phonons, permittivity and Born charges with their ground state (8 atoms, 5×5×5 k-mesh, further k-points of its own for the field's response): 16 s on 16 vCPUs (AMD EPYC).", "pydefect, finite-size charge corrections, 16 runs: 2 to 4 s each on 4 vCPUs, summing to 37 s.", "Its runs, timed or not, include those on the perfect crystal, and the semilocal search for the defect's structures."]}}